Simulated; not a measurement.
{"formula": "Nb2FeSi2", "space_group": "C2/m", "property": "altermagnetism and spin splitting", "method": {"name": "r²SCAN", "program": "dft", "known_error": "Its classing of a given order agreed with a second analysis for all 137 antiferromagnets in our tests, so it is as sure as the calculated order and structure."}, "notes": ["In the calculated order, spins are opposed in all of the Fe–Fe pairs at 2.79 Å and in none at 3.73 Å. The real crystal's pattern can be another.", "The remaining notes are on the crystal's structure and ground state.", "r²SCAN puts the magnetic metals Cr, Fe and Co too low in energy beside many of their compounds, so one that has been made can seem unstable, most of all where that element is among its competing phases.", "r²SCAN can give a metal moments that are too large, or that the real one lacks, and can choose the wrong order."], "caution": "The crystal's structure or ground state is in some doubt; see the notes after the results.", "values": {"is_altermagnet": false, "largest_spin_moment_within_a_sphere_μB": 1.15}, "structure": {"cell": {"a": 9.621, "b": 3.734, "c": 9.093, "beta": 118.86}, "sites": [["Nb", "4i", 0.0075, 0, 0.1759], ["Nb", "4i", 0.1892, 0, 0.6008], ["Fe", "4i", 0.2798, 0, 0.126], ["Si", "4i", 0.3566, 0, 0.9271], ["Si", "4i", 0.4842, 0, 0.6216]], "relaxed_in": "r²SCAN", "starting_structure": "a calculated one from the Open Quantum Materials Database"}, "ground_state": {"method": "r²SCAN", "program": "dft", "energy_above_hull_meV_per_atom": 48, "magnetic_order": "antiferromagnetic"}, "notes_on_the_results": {"notes": ["It isn't an altermagnet, since a translation takes one spin's atoms to the other's, which makes the two spins' bands the same at every k-point. None of the orders that were searched is one.", "The remaining notes are on the crystal's structure and ground state.", "Another structure of this formula, one built by analogy with a form of Nb₂NiSi₂, in space group Immm, lies 33 meV per atom below the crystal."]}}